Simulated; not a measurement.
{"series": "Re through openings in monolayer 1T-TiS₂", "what_changes": "the opening", "about": "These values are gathered from the members' own records, and the series may have further members that aren't given here. A pair of members is compared in the methods that have both. The methods disagree on it if two put it in opposite orders, each by more than any stated margin, and it's otherwise too close to tell if one is within that margin. Signs are counted likewise. A percentage is null where the mean size is within the margin. Agreement between methods doesn't show that they're right.", "quantities": [{"quantity": "the barrier for one neutral atom to pass through, from where it lands on the upper face (0 where it falls into the opening; a low one can hide a deep trap, as it leaves out the energy to get away), in eV", "methods_and_checks": ["Plane-wave PAW DFT in our DFT code, on a neutral, free-standing sheet. r²SCAN+rVV10 (in TaS₂ and NbS₂, rev-vdW-DF2) relaxed the minima and paths, which the learned potential PET-MAD-S 1.6 proposed, and the other functionals are single points at its structures. The barriers are unchecked, as we found no measured one for a metal's passage through a known opening. Against related measurements, mostly on supported sheets or bulk crystals, r²SCAN+rVV10 missed two of our marks. Taking a top under the free atom's energy plus 0.3 eV as passable, it gave 4 of 5 reported outcomes (3 of them inferred with DFT's help), but not the only one that was blocked, Au at bilayer silica. For K on graphene it gave a binding 46% (0.46 eV) stronger, and a height just over 7% lower, than those on graphite, against marks of 25% and 7%. It met our marks on 6 bond lengths in graphene's holes (1.2% off on average; 4 are EXAFS fits of N-doped carbon powders) and on adatoms' sites and magnetism (5 of 6 right, but not Co's site). The search can miss a lower path or minimum. A second one, with other random starts and twice the effort, moved 5 of 58 random cases' barriers by over 0.1 eV: one down by 0.4 eV (53%), and four up by 8 to 14%. Another learned potential led DFT to a barrier over 0.1 eV lower in 2 of 27 (by 4 to 5%), and to such a deeper minimum in 1 of 28 (by 7% of its binding). Cells about twice as large moved 10 barriers by 0.05 eV on average (1.5% of their mean, but 45% of the smallest), and their binding energies by up to 7%, though the cases that depend most on the k-mesh weren't among them. In 4 cases VASP, on the same structures, differed by up to 0.02 eV in the barrier (at most 8%) and up to 0.13 eV in the binding energy (29% of that one)."], "members": [{"member": "no defect", "note": "A trap lies on the path, out of which the atom has to climb about 1.1 eV in r²SCAN+rVV10, more than the barrier from above.", "r²SCAN+rVV10": 0.87, "HSE06+rVV10": 0.61, "rev-vdW-DF2": 0.72, "RPBE": 0.65}, {"member": "one S vacancy in the upper face", "note": "A trap lies on the path, out of which the atom has to climb about 1.5 eV in r²SCAN+rVV10, more than the barrier from above.", "r²SCAN+rVV10": 0.56, "HSE06+rVV10": 0.3, "rev-vdW-DF2": 0.49, "RPBE": 0.62}]}, {"quantity": "the atom's binding energy in the deepest minimum that was found at the opening with the sheet's atoms in their places, from the free atom (positive where it binds), in eV", "methods_and_checks": ["Plane-wave PAW DFT in our DFT code, on a neutral, free-standing sheet. r²SCAN+rVV10 (in TaS₂ and NbS₂, rev-vdW-DF2) relaxed the minima and paths, which the learned potential PET-MAD-S 1.6 proposed, and the other functionals are single points at its structures. The barriers are unchecked, as we found no measured one for a metal's passage through a known opening. Against related measurements, mostly on supported sheets or bulk crystals, r²SCAN+rVV10 missed two of our marks. Taking a top under the free atom's energy plus 0.3 eV as passable, it gave 4 of 5 reported outcomes (3 of them inferred with DFT's help), but not the only one that was blocked, Au at bilayer silica. For K on graphene it gave a binding 46% (0.46 eV) stronger, and a height just over 7% lower, than those on graphite, against marks of 25% and 7%. It met our marks on 6 bond lengths in graphene's holes (1.2% off on average; 4 are EXAFS fits of N-doped carbon powders) and on adatoms' sites and magnetism (5 of 6 right, but not Co's site). The search can miss a lower path or minimum. A second one, with other random starts and twice the effort, moved 5 of 58 random cases' barriers by over 0.1 eV: one down by 0.4 eV (53%), and four up by 8 to 14%. Another learned potential led DFT to a barrier over 0.1 eV lower in 2 of 27 (by 4 to 5%), and to such a deeper minimum in 1 of 28 (by 7% of its binding). Cells about twice as large moved 10 barriers by 0.05 eV on average (1.5% of their mean, but 45% of the smallest), and their binding energies by up to 7%, though the cases that depend most on the k-mesh weren't among them. In 4 cases VASP, on the same structures, differed by up to 0.02 eV in the barrier (at most 8%) and up to 0.13 eV in the binding energy (29% of that one)."], "members": [{"member": "no defect", "r²SCAN+rVV10": 5.82, "HSE06+rVV10": 5.3, "rev-vdW-DF2": 6.25, "RPBE": 5.32}, {"member": "one S vacancy in the upper face", "r²SCAN+rVV10": 5.45, "HSE06+rVV10": 5.16, "rev-vdW-DF2": 5.82, "RPBE": 4.86}]}]}